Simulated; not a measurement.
{"step": "CH3CH2OH* → CH3CH2O* + H*", "covered_by": "F*, 12 in the cell, or 11.6 a nm²", "face": "Ir(111)", "about": "Part of a network of reactions for the thermal atomic layer deposition of Ir on itself. The slab was cut from the crystal at rev-vdW-DF2's lattice (a = 3.859 Å), and is 11.1 Å thick, with its lowest 67% of atoms held. In rev-vdW-DF2's tests of this slab with Cl, CO and an adatom, a finer k-mesh than the energies' moved an energy of adsorption by up to 0.02 eV (1.0%), a wider cell (where the site was the same) by 0.05 eV (2.3%), and more held layers by 0.06 eV (2.9%), where the percentages are of those energies' mean size.", "method": "Plane-wave PAW DFT in our DFT code. rev-vdW-DF2 made the structures and vibrations, from starts that learned potentials proposed, and r²SCAN+rVV10, optB88-vdW and RPBE are single points on those structures. optB88-vdW is close kin to rev-vdW-DF2, so their agreement shows little. RPBE has no dispersion, so it binds large fragments too weakly, to the slab and to each other. A star marks what is adsorbed. Energies are electronic, with no zero-point energy unless they say so. PET-MAD ran with D3 dispersion. The slab is Ir96, with its lowest 64 atoms held, in a cell of 1.03 nm² by 30 Å, with a dipole correction. Its k-mesh is 2×2 shifted for structures and 3×3 shifted for energies, which are extrapolated from a Gaussian smearing of 0.2 eV. Each energy had a search for lower electronic states. rev-vdW-DF2's also tested for a magnet, and the other methods have spin only where it found one. In a bond or a structure the slab's atoms are marked (s) and the layer's (l), and z is from the slab's highest atom under the layer alone. Atoms count as bonded within 1.22 times the sum of their covalent radii plus 0.1 Å, and hollows of different stacking aren't told apart. Wavenumbers are with the slab held still, so by the reduced mass the stretch of a bond to one of its atoms is too low, by up to about half where that atom is much the lighter. The layer is held still too, so the stretch of a heavy atom's bond to one of its light atoms can be several times too low. The layer's copies are spectators, and whatever the equation names is added to them. Every structure has that same count, which stay whole on the slab but are arranged anew, and its energy is taken against the layer alone, as its own search arranged it, which needn't be the lowest way. What is added can squeeze the spectators into the rest of a small cell, which can cost more than on a wide face at this coverage. Only a metal atom that is added, bare or in a complex, may bond to spectators, and not if one of its ligands is their like. Any other bond to one counts as another species, and so as another step. Whether such a layer would form, or last at a process's temperature, isn't tested here. Each reactant and product is at its lowest found, in a cell of its own with the whole layer.", "the_layer_alone_in_rev-vdW-DF2": {"copies_by_their_bonds": {"F to 1 Ir": 12}}, "search": "The learned potential PET-MAD began 18 scans and 40 guesses with the bonds half made, tried tops in 64 further arrangements of the spectators, and refined the lowest. DFT tried 3 of its lowest paths, and a lower one may exist. Moves between sites, of the spectators too, are taken to be faster than the step.", "known_errors": ["Against 15 barriers of small molecules on Ru, Rh, Ir and NiAl, derived from measurements (three are those of functionals that match molecular beams, one of them RPBE), the mean absolute error was 0.41 eV (46% of the mean size) in rev-vdW-DF2, 0.50 (55%) in r²SCAN+rVV10, 0.35 (39%) in optB88-vdW and 0.16 (18%) in RPBE. On average rev-vdW-DF2 put the 7 from the gas 0.56 eV (77%) too low, the 5 splittings on the surface 0.29 eV (31%) too low and the 3 recombinations 0.28 eV (22%) too high. In rev-vdW-DF2, 29 differences between them of over 0.2 eV (0.87 on average) were 58% off, and 86% had the right sign. So rev-vdW-DF2 missed our pass mark (0.2 eV and 25%, with differences under 50% off and 85% right in sign). RPBE met it. Trends between faces are barely tested. No measured case had a halogen, a precursor or a large ligand, or was on Mo or a silicide.", "That check is of clean faces. Among spectators only two values were checked, water's binding among O on Ru and CO's barrier to burning among O on Rh (with 0.44 of a layer, against the measured 0.5), and the mean absolute error was 0.18 eV (20% of the mean size) in rev-vdW-DF2, 0.33 (37%) in r²SCAN+rVV10, 0.18 (21%) in optB88-vdW and 0.27 (30%) in RPBE. These are too few for a pass.", "A lower arrangement may exist. A fragment that is no step's reactant has seldom had such a start.", "Of 161 random states and tops on covered faces, a search twice as long from another seed found one lower by over 0.1 eV for 29 (18%), by 1.12 eV at most, and only a higher one for 25. It found one for 1 of the 2 that had none.", "In 14 random cases with no spin in the narrower cells, VASP's r²SCAN+rVV10 gave the saddles' heights over their two ends within 0.008 eV of this program's on average (1.0% of their mean size), and 0.04 eV at worst."], "outcome": "The top is a saddle that was converged on DFT's forces, with a negative curvature along its mode. DFT relaxations from its two sides gave the structures before and after it. Those could stop at 0.05 eV/Å, so either may be a shelf and no true minimum.", "top_above_the_reactants_eV": {"covered": {"r²SCAN+rVV10": 1.74, "optB88-vdW": 1.63, "RPBE": 1.44}, "clean": {"rev-vdW-DF2": 0.71, "r²SCAN+rVV10": 0.77, "optB88-vdW": 0.75, "RPBE": 0.74}}, "top_above_the_free_molecule_eV": {"covered": {"r²SCAN+rVV10": -0.8, "optB88-vdW": -0.61, "RPBE": 0.61, "signs": "differ, but only by RPBE's"}, "clean": {"rev-vdW-DF2": -0.08, "r²SCAN+rVV10": -0.23, "optB88-vdW": -0.08, "RPBE": 0.78}}, "top_above_the_products_eV": {"covered": {"r²SCAN+rVV10": 0.92, "optB88-vdW": 0.92, "RPBE": 0.82}, "clean": {"rev-vdW-DF2": 0.61, "r²SCAN+rVV10": 0.75, "optB88-vdW": 0.64, "RPBE": 0.44}}, "reaction_energy_eV": {"covered": {"rev-vdW-DF2": 0.71, "r²SCAN+rVV10": 0.82, "optB88-vdW": 0.72, "RPBE": 0.62, "range": "0.20 eV, 28% of their mean size (0.11 eV without RPBE)", "signs": "agree"}, "clean": {"rev-vdW-DF2": 0.1, "r²SCAN+rVV10": 0.02, "optB88-vdW": 0.11, "RPBE": 0.3}}, "rise_of_the_top_from_the_clean_face_eV": {"r²SCAN+rVV10": -0.58, "optB88-vdW": -0.53, "RPBE": -0.17, "signs": "agree"}, "rates": {"about": "By transition-state theory, at kT/h over the highest in free energy of the top and the two sides, with no tunnelling, diffusion or count of equivalent paths. Where two fragments meet, a constant is per site, and is to be multiplied by both coverages. The adsorbate's atoms vibrate harmonically on a rigid slab, with imaginary modes and those under 50 cm⁻¹ raised to that, which understates the entropy of what is loosely bound. They leave out the layer's own vibrations and the entropy of its arrangements.", "°C": [200, 300, 400], "forward": {"rev-vdW-DF2_zero_point_change_to_the_top_eV": -0.22, "rev-vdW-DF2_prefactor_over_the_top_at_300_°C_per_s": "1.1e+13", "log10_rate_constant_per_s": {"rev-vdW-DF2": [-1.3, 1.3, 3.1], "r²SCAN+rVV10": [-3.2, -0.3, 1.7], "optB88-vdW": [-2.1, 0.6, 2.5], "RPBE": [-0.1, 2.3, 3.9], "range": [3.1, 2.6, 2.2], "range_without_RPBE": [1.9, 1.6, 1.4]}}, "backward": {"rev-vdW-DF2_zero_point_change_to_the_top_eV": -0.14, "rev-vdW-DF2_prefactor_over_the_top_at_300_°C_per_s": "3.8e+12", "log10_rate_constant_per_s": {"rev-vdW-DF2": [5.0, 6.4, 7.3], "r²SCAN+rVV10": [4.3, 5.8, 6.8], "optB88-vdW": [4.3, 5.7, 6.8], "RPBE": [5.3, 6.6, 7.5], "range": [1.0, 0.9, 0.7], "range_without_RPBE": [0.7, 0.7, 0.5]}}, "from_the_gas": {"about": "Of an ideal gas that is trapped at every collision, and then either leaves or takes this step, on 15 sites a nm². It assumes a free way to where the path begins, which may be a ready hole in the layer, so the real chance may be orders of magnitude lower.", "collisions_per_site_and_s_at_10_Pa": [12000.0, 11000.0, 10000.0], "log10_chance_per_collision_if_the_way_in_is_free": {"rev-vdW-DF2": [0.0, 0.0, 0.0], "r²SCAN+rVV10": [0.0, 0.0, 0.0], "optB88-vdW": [0.0, 0.0, 0.0], "RPBE": [-9.4, -8.5, -7.9], "range": [9.4, 8.5, 7.9], "range_without_RPBE": [0.0, 0.0, 0.0]}}}, "in_rev-vdW-DF2": {"apart": {"CH3CH2OH*": "O to 1 Ir", "CH3CH2O*": "O to 3 Ir", "H*": "H to 1 Ir"}, "along_the_path": {"before": {"eV_against_the_top_on_the_structures_mesh": -1.38, "parting_O8–H9_Å": 1.01, "bonded": "O to 1 Ir"}, "top": {"eV_against_the_top_on_the_structures_mesh": 0.0, "parting_O8–H9_Å": 1.44, "bonded": "H to 1 Ir (×2); O to 1 Ir"}, "after": {"parting_O8–H9_Å": 2.68, "bonded": "H to 1 Ir (×2); O to 1 Ir"}}, "at_the_top": {"bonds_to_the_slab_Å": {"H6–Ir(s)": [1.86], "O8–Ir(s)": [2.09], "H9–Ir(s)": [1.75]}, "own_bonds_Å": {"C1–H2": 1.1, "C1–H3": 1.1, "C1–H4": 1.1, "C1–C5": 1.51, "C5–H6": 1.22, "C5–H7": 1.11, "C5–O8": 1.39}, "bader_charge_e": 0.17, "bader_charges_e": {"C1": 0.03, "H2": 0.07, "H3": 0.06, "H4": 0.07, "C5": 0.53, "H6": -0.03, "H7": 0.09, "O8": -0.88, "H9": 0.24}, "work_function_eV": {"the_layer_alone": 8.29, "with_it": 7.3}, "wavenumbers_cm-1": "1106i 77 101 191 222 247 278 371 536 789 850 880 978 1034 1081 1173 1180 1276 1315 1347 1405 1417 1796 2914 2950 3023 3046", "to_the_nearest_spectators_Å": ["H4–F(l) 2.64", "O8–F(l) 2.70", "H6–F(l) 2.70"]}}, "doubts": ["The barrier to getting through the layer from the gas has no estimate here, and may be what limits this step."], "run_times": ["a search for a fragment's layers with the learned potential PET-MAD (118 atoms): 2,085 s on 16 vCPUs (AMD EPYC).", "anneals by molecular dynamics, and relaxations with a learned potential, and not DFT (108 atoms): 127 s on one shared H100.", "relaxations with a learned potential, and not DFT (108 atoms): 1 s on one shared H100.", "rev-vdW-DF2 relaxation of a slab in our DFT code, 4 runs (108 atoms): 71 to 156 s each on 16 vCPUs (AMD EPYC).", "rev-vdW-DF2 single point on a slab in our DFT code, with a search for lower electronic states, 4 runs (108 to 117 atoms): 86 to 1,017 s each on 16 vCPUs (AMD EPYC, Intel Xeon).", "a search for a fragment's poses with the learned potential PET-MAD (105 atoms): 680 s on 16 vCPUs (AMD EPYC).", "a search for a step's saddles with the learned potential PET-MAD, 2 runs (105 to 117 atoms): 689 to 1,255 s each on 16 vCPUs (AMD EPYC).", "a search for a fragment's poses among spectators with the learned potential PET-MAD (117 atoms): 790 s on 16 vCPUs (Intel Xeon).", "rev-vdW-DF2 search for a saddle and its ends in our DFT code, with the learned potential PET-MAD choosing the steps (117 atoms): 4,788 s on 16 vCPUs (Intel Xeon).", "r²SCAN+rVV10 single point on a slab in our DFT code, with a search for lower electronic states, 2 runs (108 to 117 atoms): 534 to 1,208 s each on 16 vCPUs (Intel Xeon).", "optB88-vdW single point on a slab in our DFT code, with a search for lower electronic states, 2 runs (108 to 117 atoms): 103 to 109 s each on 16 vCPUs (AMD EPYC).", "RPBE single point on a slab in our DFT code, with a search for lower electronic states, 2 runs (108 to 117 atoms): 83 to 141 s each on 16 vCPUs (AMD EPYC, Intel Xeon).", "rev-vdW-DF2 force constants of an adsorbate by finite differences in our DFT code, 2 runs (117 atoms): 800 to 923 s each on 16 vCPUs (AMD EPYC)."]}